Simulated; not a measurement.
{"formula": "CaZr(BO3)2", "space_group": "R-3", "property": "Seebeck coefficient against doping and temperature", "of": {"carriers": "holes"}, "method": {"name": "Boltzmann equation at a constant relaxation time, on r²SCAN's bands with spin–orbit coupling", "program": "The DFT code and BoltzTraP2 26.3.1", "known_error": "In our only tests with gaps over 1 eV in r²SCAN, on three oxides and TiCoSb, whose gaps reach 2.2 eV, it fell short of all 14 measured coefficients, typically by a third."}, "notes": ["BoltzTraP2 interpolated the bands from 135 k-points that symmetry leaves distinct, and misses further points near the edges by about 1 meV.", "Each mass is that of one parabolic band with as many holes and the same conductivity or Seebeck coefficient.", "The values without an axis are for grains of all orientations side by side.", "While one sign of carrier conducts, the coefficient depends on how the relaxation time changes with energy, and not on its length. The second set of values has scattering in proportion to the density of states, which in doped crystals missed measurements by more, nearly always falling short, and sometimes had the wrong sign.", "Doping only moves the Fermi level in the static crystal's bands, which is crude at 10²¹ per cm³. Phonon drag and polarons are left out, and whether the crystal can be so doped or so heated isn't calculated.", "The remaining notes are on the crystal's structure and ground state.", "The gap in r²SCAN is typically 20 to 30% too narrow, by our tests."], "caution": "Some of these results are doubtful; see the notes after them.", "structure": {"cell": {"a": 4.938, "c": 16.123}, "sites": [["Ca", "3a", 0, 0, 0], ["Zr", "3b", 0, 0, 0.5], ["B", "6c", 0, 0, 0.2436], ["O", "18f", 0.0331, 0.2937, 0.2441]], "relaxed_in": "r²SCAN", "starting_structure": "a calculated one, made by putting other elements into a structure from the Materials Project or the Crystallography Open Database and relaxing it with the learned potential PET-OMat"}, "values": {"net_doping_per_cm3": [1e+18, 1e+19, 1e+20, 1e+21], "seebeck_coefficient_microvolt_per_K": {"300 K": [704, 506, 311, 141], "600 K": [792, 594, 396, 204], "900 K": [832, 634, 435, 238]}, "seebeck_coefficient_with_scattering_by_density_of_states_microvolt_per_K": {"300 K": [626, 428, 235, 70], "600 K": [729, 531, 334, 148], "900 K": [786, 587, 390, 197]}, "seebeck_coefficient_by_axis_microvolt_per_K": {"a": {"300 K": [709, 511, 316, 146], "600 K": [796, 598, 400, 207], "900 K": [833, 635, 436, 239]}, "c": {"300 K": [672, 474, 278, 100], "600 K": [760, 561, 364, 174], "900 K": [822, 623, 426, 234]}}, "conductivity_over_relaxation_time_1e18_per_ohm_m_s": {"300 K": [0.012, 0.12, 1.2, 10], "600 K": [0.0082, 0.082, 0.81, 7.4], "900 K": [0.006, 0.06, 0.6, 5.6]}, "conductivity_over_relaxation_time_by_axis_1e18_per_ohm_m_s": {"a": {"300 K": [0.015, 0.15, 1.5, 14], "600 K": [0.011, 0.11, 1.1, 10], "900 K": [0.0082, 0.082, 0.82, 7.7]}, "c": {"300 K": [0.0049, 0.049, 0.47, 3.4], "600 K": [0.0026, 0.025, 0.25, 2.1], "900 K": [0.0017, 0.017, 0.17, 1.5]}}, "fermi_level_below_the_valence_band_top_eV": {"300 K": [-0.15, -0.09, -0.02, 0.05], "600 K": [-0.36, -0.24, -0.12, 0.01], "900 K": [-0.6, -0.42, -0.24, -0.05]}, "conductivity_mass_in_electron_masses": {"300 K": [2.4, 2.4, 2.4, 2.8], "600 K": [3.4, 3.4, 3.5, 3.8], "900 K": [4.7, 4.7, 4.7, 5.0]}, "seebeck_mass_in_electron_masses": {"300 K": [5.1, 5.1, 5.2, 5.6], "600 K": [5.1, 5.1, 5.1, 5.0], "900 K": [4.6, 4.6, 4.6, 4.4]}, "highest_power_factor_over_relaxation_time_1e10_W_per_m_K2_s": {"300 K": 20, "600 K": 31, "900 K": 32}, "doping_at_that_power_factor_per_cm3": {"300 K": 1e+21, "600 K": 1e+21, "900 K": 1e+21}, "seebeck_coefficient_at_that_power_factor_microvolt_per_K": {"300 K": 143, "600 K": 204, "900 K": 238}, "gap_of_these_bands_eV": 5.05}, "ground_state": {"method": "r²SCAN", "program": "dft", "energy_above_hull_meV_per_atom": 9, "magnetic_order": "none"}, "notes_on_the_results": {"notes": ["The bands have a gap of 5.05 eV, against a gap of 5.05 eV without spin–orbit coupling.", "Within 0.3 eV of their top, the valence bands have maxima at the zone-boundary point k = (0, 0.5, 1) (3 valleys), at a point near k = (0.66, −0.34, 0.03) (6 valleys, 0.25 eV lower) and at Γ (one valley, 0.26 eV lower). Here k is in the reciprocal axes of the conventional cell. Valleys with a barrier of under 15 meV between them count as one.", "The highest power factor is sought among the dopings of 10¹⁷ to 10²¹ per cm³ that give the coefficient the carriers' own sign, and leave the Fermi level within 0.5 eV of the gap. At 600 and 900 K it is still rising at one of those limits."]}, "run_times": {"this_property": ["r²SCAN+SOC single point with band energies, 2 runs (10 atoms, 98 k-points): 8 s (bands at 74 k-points) and 10 s (bands at 85 k-points) on 16 vCPUs (AMD EPYC).", "BoltzTraP2, band interpolation and Boltzmann transport (10 atoms, 11 bands, 135 irreducible k-points): 8 s on 4 vCPUs (Intel Xeon).", "BoltzTraP2, band interpolation and search for valleys (10 atoms, 11 bands, 135 irreducible k-points): 2 s on 4 vCPUs (Intel Xeon).", "Together these used 5.5 vCPU-minutes."]}}